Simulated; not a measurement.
{"formula": "IrPtAg", "space_group": "P4/nmm", "property": "plasma frequency and Fermi velocity", "method": {"name": "r²SCAN", "program": "The DFT code and BoltzTraP2 26.3.1", "known_error": "In our tests on 28 metals, its plasma frequencies missed the measured ones by 13% in the median and were mostly too high, most of all in the magnets Fe and FeSn, at 1.7 and 2.6 times the measured."}, "notes": ["BoltzTraP2 interpolated the bands from 225 irreducible k-points. The sums over the Fermi surface are at 300 K, without spin–orbit coupling. The plasma frequency is Drude's, unscreened. All electrons are taken to have one mean free path λ, which isn't calculated. Correlations that make electrons heavier are left out."], "structure": {"origin_choice": 2, "cell": {"a": 2.766, "c": 12.12}, "sites": [["Ir", "2c", 0.25, 0.25, 0.0743], ["Pt", "2c", 0.25, 0.25, 0.7653], ["Ag", "2c", 0.25, 0.25, 0.4105]], "relaxed_in": "r²SCAN", "starting_structure": "a calculated one from the Alexandria database"}, "values": {"plasma_frequency_eV": 5.88, "rms_fermi_velocity_1e5_m_per_s": 5.78, "resistivity_times_mean_free_path_1e-16_ohm_m2": 8.93, "lowest_plasma_frequency_eV": 4.62, "highest_plasma_frequency_eV": 6.42, "resistivity_times_mean_free_path_along_best_axis_1e-16_ohm_m2": 7.18, "resistivity_times_mean_free_path_along_worst_axis_1e-16_ohm_m2": 17.5}, "ground_state": {"method": "r²SCAN", "program": "dft", "energy_above_hull_meV_per_atom": 57, "magnetic_order": "none"}, "notes_on_the_results": {"notes": ["The plasma frequency is 6.42 eV in the ab plane and 4.62 along c, with a root mean square of 5.88. On their own k-mesh, these sums have 0.61 states per eV and atom at the Fermi level.", "The resistivity times λ is 7.18 × 10⁻¹⁶ Ω m² in the ab plane and 17.5 along c, with a harmonic mean of 8.93."]}, "run_times": {"this_property": ["r²SCAN single point with band energies, 3 runs (6 atoms, 484 k-points): from 16 s (bands at 98 k-points) to 27 s (bands at 320 k-points) on 4 vCPUs (AMD EPYC), summing to 67 s.", "BoltzTraP2, band interpolation and Boltzmann transport, 2 runs (6 atoms, 12 bands): 12 s (98 irreducible k-points) and 13 s (225 irreducible k-points) on 4 vCPUs (AMD EPYC).", "Together these used 6.1 vCPU-minutes."]}}